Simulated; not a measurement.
{"formula": "TiCr5Ga2", "space_group": "P-4m2", "property": "lattice thermal conductivity", "of": {"temperature_K": 300}, "method": {"name": "the phonons' Boltzmann equation with three-phonon, four-phonon and isotope scattering but none by electrons or spins, and wave-like tunnelling between branches, on forces from r²SCAN", "program": "The DFT code, phono3py 4.13 and FourPhonon 1.3, with our own scripts for the force constants", "known_error": "In our test on six metals, against the lattice's part in published calculations that have the electrons' scattering, three came within 15% and three were about 2 to 4 times too high, and four carbides and nitrides that we checked for their high values were 4 to 9 times too high."}, "notes": ["The conductivity is a mean over directions, for the perfect lattice as it is at 0 K, whether or not that survives to this temperature.", "The force constants were fitted to the forces in 132 randomly displaced supercells, without the long-range forces of Born charges, which need a gap.", "In r²SCAN the crystal has no gap, or one of under 0.1 eV. Heat that electrons carry, which is most of a good metal's, is left out, and so is their scattering of phonons. In our test, InAs, InSb and black phosphorus, whose calculated gaps are under 0.1 eV, came within 13% of their measured conductivities. Cu, TiC and θ-TaN came within 15% of the lattice's part in published calculations that have that scattering, but W was 4 times as high. Al was about 2 to 3.5 times as high as published even without it. TiN, HfN, TaC and NbC, which were checked for their high values, were 4 to 9 times as high as published lattice parts.", "The strongest bonds set the cubic forces' share, which says little of a loosely held atom.", "The carriers' medians are weighted by the heat that each mode carries, and that of the free path needn't be the product of the other two. These medians follow whichever modes still carry the heat, so more scattering can raise them.", "Branches are counted from the lowest at each wavevector.", "The phonons' mesh has 1,331 wavevectors, and a listed mode's share of the heat is that of all its equivalent wavevectors together. The modes nearest Γ also stand for the longer waves that the mesh misses, so their shares, and those of the lowest frequencies, depend on the mesh.", "Tunnelling between branches is in the conductivity, and is left out of the shares of the heat and of the medians.", "The grains' walls are taken to scatter every phonon. The values by axis within one grain include tunnelling.", "The crystal is taken as perfectly ordered, and any mixing of its elements on one kind of site, as in a solid solution, would usually lower the conductivity, and greatly if their masses differ widely.", "An element's sites are numbered in the order in which the structure lists them.", "The heat capacity and the diffusivity too are the vibrations' alone.", "The supercells' electrons are smeared by 0.2 eV, which weakens any anomaly that comes from the Fermi surface.", "Wavevectors q are in the reciprocal axes of the conventional cell.", "The remaining notes are on the crystal's structure and ground state.", "r²SCAN puts the magnetic metals Cr, Fe and Co too low in energy beside many of their compounds, so one that has been made can seem unstable, most of all where that element is among its competing phases.", "r²SCAN can give a metal moments that are too large, or that the real one lacks, and can choose the wrong order.", "r²SCAN's large moments on Cr made several metals' volumes over 5% too large in our tests."], "caution": "Some of these results are doubtful; see the notes after them.", "values": {"conductivity_W_per_m_K": 13, "conductivity_by_axis_W_per_m_K": {"a": 13, "b": 13, "c": 12}, "isotopically_pure_conductivity_W_per_m_K": 13, "conductivity_in_100_nm_grains_W_per_m_K": 9.6, "conductivity_by_axis_within_one_100_nm_grain_W_per_m_K": {"a": 9.9, "b": 9.9, "c": 8.9}, "frequency_below_which_heat_is_carried_in_100_nm_grains_cm-1": {"50%": 120, "90%": 212}, "percent_of_heat_by_the_lowest_three_branches_in_100_nm_grains": 55, "lattice_thermal_diffusivity_mm2_per_s": 4.7, "isochoric_heat_capacity_MJ_per_m3_K": 2.68, "heat_carriers": {"median_free_path_nm": 22, "median_speed_km_per_s": 2.7, "median_lifetime_ps": 9.5, "percent_of_heat_capacity_that_carries_half_the_heat": 4.9}, "frequency_below_which_heat_is_carried_cm-1": {"50%": 113, "90%": 203}, "percent_of_heat_by_frequency_cm-1": {"0 to 25": 4, "25 to 50": 11, "50 to 75": 10, "75 to 100": 15, "100 to 125": 20, "125 to 150": 16, "150 to 175": 8, "175 to 200": 6, "200 to 225": 5, "225 to 250": 4, "over 250": 2}, "percent_of_heat_by_branch": {"1": 19, "2": 19, "3": 22, "4": 6, "5": 9, "6": 3, "7 to 24": 22}, "modes_that_carry_the_most_heat": [{"branch": 3, "at": "q = (1/11, 0, 1/11)", "equivalent_wavevectors": 8, "frequency_cm-1": 45, "speed_km_per_s": 5.1, "lifetime_ps": 21, "percent_of_heat": 1.5}, {"branch": 3, "at": "q = (1/11, 0, 0)", "equivalent_wavevectors": 4, "frequency_cm-1": 34, "speed_km_per_s": 5.4, "lifetime_ps": 31, "percent_of_heat": 1.4}, {"branch": 2, "at": "q = (1/11, 0, 0)", "equivalent_wavevectors": 4, "frequency_cm-1": 20, "speed_km_per_s": 3.2, "lifetime_ps": 72, "percent_of_heat": 1.2}, {"branch": 1, "at": "q = (1/11, 0, 1/11)", "equivalent_wavevectors": 8, "frequency_cm-1": 29, "speed_km_per_s": 3.3, "lifetime_ps": 37, "percent_of_heat": 1.1}, {"branch": 3, "at": "q = (2/11, 1/11, 1/11)", "equivalent_wavevectors": 16, "frequency_cm-1": 79, "speed_km_per_s": 4.9, "lifetime_ps": 11, "percent_of_heat": 1.1}, {"branch": 1, "at": "q = (1/11, 0, 0)", "equivalent_wavevectors": 4, "frequency_cm-1": 19, "speed_km_per_s": 3.1, "lifetime_ps": 67, "percent_of_heat": 1.0}, {"branch": 3, "at": "q = (1/11, 1/11, 1/11)", "equivalent_wavevectors": 8, "frequency_cm-1": 55, "speed_km_per_s": 5.0, "lifetime_ps": 17, "percent_of_heat": 1.0}, {"branch": 3, "at": "q = (2/11, 1/11, 2/11)", "equivalent_wavevectors": 16, "frequency_cm-1": 94, "speed_km_per_s": 4.7, "lifetime_ps": 10, "percent_of_heat": 0.9}], "heat_capacity_weighted_anharmonic_linewidth_percent_of_frequency": 0.37, "cubic_forces_at_classical_thermal_displacements_percent_of_harmonic": 14, "four_phonon_percent_of_heat_carrying_phonons_scattering": 14, "tunnelling_percent_of_conductivity": 1}, "structure": {"cell": {"a": 4.893, "c": 4.815}, "sites": [["Ti", "1a", 0, 0, 0], ["Cr", "1d", 0, 0, 0.5], ["Cr", "4k", 0.2503, 0.5, 0.2484], ["Ga", "2g", 0, 0.5, 0.7438]], "relaxed_in": "r²SCAN", "starting_structure": "a calculated one from the Open Quantum Materials Database"}, "ground_state": {"method": "r²SCAN", "program": "dft", "energy_above_hull_meV_per_atom": 125, "magnetic_order": "ferrimagnetic", "kind_of_order_is_decided_in_this_method": false}, "notes_on_the_results": {"notes": ["The forces are those of the ferrimagnetic state that was calculated, at 0 K. Its spins then have less symmetry than the crystal, so the fit averages the force constants over their domains, and misses the harmonic forces by 14.2%. Heat that the spins carry is left out, and so is their scattering of phonons. That scattering would lower the lattice's part, above all where the spins are disordered.", "The conductivity would be 21% higher without four-phonon scattering, and 1% lower in the relaxation-time approximation.", "Our own correction for the longest sound waves, which phono3py's mesh samples poorly, gives 5% of the conductivity.", "By the fitted force constants, the lowest optical mode at Γ is 135 cm⁻¹, moving the atoms mostly perpendicular to c, with 64% of its kinetic energy on Ga and 26% on Cr (17% on Cr2); and the lowest mode of the waves that double the cell, at X, is 96 cm⁻¹, moving the atoms mostly perpendicular to c, with 62% of its kinetic energy on Cr (62% on Cr2) and 38% on Ga. A mode can be low because its atoms are heavy, so these shares needn't show which atom is held most loosely.", "A separate calculation of its harmonic spectrum, by frozen waves, found no imaginary mode at its own wavevectors.", "The remaining notes are on the crystal's structure and ground state.", "The magnetic order is undecided, since most of the net moment is that of Cr spins, alone or in chains or layers, on which the other spins' couplings largely cancel, and no order was obtained that differs only in that these alternate.", "In its magnetic order, a distortion strains the crystal by up to 0.5% and shifts atoms by up to 0.08 Å, which is averaged out in the structure that is given."]}, "run_times": {"this_property": ["Drawing of randomly displaced supercells: 1 s on 4 vCPUs (AMD EPYC).", "r²SCAN single point, 144 runs (spin-polarised): from 20 s (24 atoms, 48 k-points) to 3.0 min (40 atoms, 40 k-points) on 16 vCPUs, summing to 2.6 h.", "phono3py and FourPhonon, phonon Boltzmann transport with three-phonon scattering and randomly sampled four-phonon processes, after a fit of force constants to given forces (8 atoms, 1,331 three-phonon q-points): 3.6 min on 16 vCPUs (AMD EPYC).", "Together these used 43 vCPU-hours."]}}